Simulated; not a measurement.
{"formula": "Sr5Au2Sn", "space_group": "I4/mcm", "property": "electric field gradients and quadrupole couplings", "method": {"name": "r²SCAN", "program": "dft", "known_error": "These runs use the DFT code's usual PAW data, as the ground state did."}, "notes": ["The gradients are for atoms at rest. Vzz is the tensor's principal value of largest size. A coupling is the size of eQVzz/h, for the isotope's tabulated quadrupole moment Q (Stone, IAEA, INDC(NDS)-0833, 2021). A site's number counts its element's sites in the structure's order.", "Spin–orbit coupling is left out, which can move the gradients at and beside Au and Sn. In our tests it moved some heavy elements' by next to nothing, and Bi's in Bi₂Se₃ by over half.", "The gradients are those of the magnetic state, whose order, uneven filling of the orbitals or slight distortion can give a site a gradient or an asymmetry that the structure's symmetry forbids. Where it makes a site's atoms differ, the largest is given. An NQR line leaves out the hyperfine field of that order, which would split it."], "caution": "Some of these results are doubtful; see the notes after them.", "values": {"sites": {"Sr1": {"Vzz_1e21_V_per_m2": 1.67, "asymmetry": 0.0, "isotope": "87Sr", "quadrupole_coupling_size_MHz": 12.3, "highest_NQR_line_MHz": 2.05}, "Sr2": {"Vzz_1e21_V_per_m2": 1.72, "asymmetry": 0.51, "isotope": "87Sr", "quadrupole_coupling_size_MHz": 12.7, "highest_NQR_line_MHz": 2.07}, "Au": {"Vzz_1e21_V_per_m2": -11.1, "asymmetry": 0.6, "Vzz_axis": "at right angles to c (towards a neighbouring Au)", "isotope": "197Au", "quadrupole_coupling_size_MHz": 146, "highest_NQR_line_MHz": 77.3}, "Sn": {"Vzz_1e21_V_per_m2": null}}}, "structure": {"cell": {"a": 8.432, "c": 15.631}, "sites": [["Sr", "4c", 0, 0, 0], ["Sr", "16l", 0.1742, 0.6742, 0.1399], ["Au", "8h", 0.3794, 0.8794, 0], ["Sn", "4a", 0, 0, 0.25]], "relaxed_in": "r²SCAN", "starting_structure": "a calculated one from the Alexandria database"}, "ground_state": {"method": "r²SCAN", "program": "dft", "energy_above_hull_meV_per_atom": 21, "magnetic_order": "ferromagnetic", "kind_of_order_is_decided_in_this_method": false}, "notes_on_the_results": {"notes": ["In 10²¹ V/m², Vzz comes out as +0.32 (asymmetry 0.00) at Sn. That isn't given as a value, since it changes much with the k-points.", "The gradient at Au is less sure than the known error says. Those of linear gold(I) were 11 to 38% too small, and those of square-planar gold(III) up to 1.9 mm/s off, most of all where the measured one is near zero.", "At Sr1 and Sr2, a coarser mesh of k-points may change the gradient by up to a quarter, or by 0.04 × 10²¹ V/m² where it is small.", "The remaining notes are on the crystal's structure and ground state.", "The magnetic order is undecided, since no order with opposed spins was tried. DFT often gives a metal weak moments that the real one lacks, so this one's may not be real."]}, "run_times": {"this_property": ["r²SCAN single point with electric field gradients (16 atoms, 392 k-points, spin-polarised): 85 s on 16 vCPUs (Intel Xeon).", "r²SCAN single point with electric field gradients on a coarser k-mesh as a check (16 atoms, 200 k-points, spin-polarised): 6.5 min on 4 vCPUs (Intel Xeon).", "Together these used 49 vCPU-minutes."]}}